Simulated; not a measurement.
{"formula": "Li2Ti2CoRhSi2", "space_group": "P-4m2", "property": "band gap", "method": {"name": "HSE06, without phonons or spin–orbit coupling, but for the values that name the coupling", "program": "dft", "known_error": "In our tests on eight compounds of Cr, Fe, Co or Ni without moments, HSE06's gap was always wider than the measured one, by 0.5 to 2.3 eV, about as much as it lay above plain r²SCAN's."}, "notes": ["In our tests on eight semiconductors of Ru or Ir, HSE06's gaps were 0.3 eV wider than measured on average, and r²SCAN's were the nearer in six.", "HSE06's band edges were sought on its k-mesh, at points where the ground state's bands lie at or near their edges, and where its own levels pointed to a narrower gap. So a place that symmetry doesn't fix is usually taken from those bands, and is only rough.", "Coordinates of k are in the reciprocal axes of the conventional cell.", "The remaining notes are on the crystal's structure and ground state.", "r²SCAN puts the magnetic metals Cr, Fe and Co too low in energy beside many of their compounds, so one that has been made can seem unstable, most of all where that element is among its competing phases."], "structure": {"cell": {"a": 4.106, "c": 5.857}, "sites": [["Li", "1a", 0, 0, 0], ["Li", "1c", 0.5, 0.5, 0.5], ["Ti", "2g", 0, 0.5, 0.2375], ["Co", "1b", 0.5, 0.5, 0], ["Rh", "1d", 0, 0, 0.5], ["Si", "2g", 0, 0.5, 0.7578]], "relaxed_in": "r²SCAN", "starting_structure": "a calculated one from the Open Quantum Materials Database"}, "values": {"band_gap_eV": 1.62, "gap_type": "indirect", "valence_top_at": "R", "conduction_bottom_at": "M", "least_direct_gap_eV": 2.07, "least_direct_gap_at": "near k = (0.26, 0.26, 0)", "band_gap_with_spin_orbit_eV": 1.62}, "ground_state": {"method": "r²SCAN", "program": "dft", "energy_above_hull_meV_per_atom": 7, "band_gap_eV": 1.2, "magnetic_order": "none"}, "notes_on_the_results": {"notes": ["Spin–orbit coupling doesn't change the gap in r²SCAN on this structure, and so is taken not to change HSE06's."]}, "run_times": {"this_property": ["HSE06 single point with band energies (8 atoms, 245 k-points, bands at 7 k-points): 28 s on 16 vCPUs (Intel Xeon).", "r²SCAN+SOC single point with band energies (8 atoms, 96 k-points, with a search for the band edges over many further k-points): 10 s on 16 vCPUs (Intel Xeon).", "Together these used 10 vCPU-minutes.", "Of these, the runs added for a study of the band edges with spin–orbit coupling (methods run: r²SCAN+SOC) used 2.7 vCPU-minutes.", "A calculation may also rest on runs that weren't added for it."]}}